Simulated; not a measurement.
{"formula": "HgBiSb", "space_group": "I4mm", "property": "plasma frequency and Fermi velocity", "method": {"name": "r²SCAN+rVV10", "program": "The DFT code and BoltzTraP2 26.3.1", "known_error": "In our tests on 28 metals, its plasma frequencies missed the measured ones by 13% in the median and were mostly too high, most of all in the magnets Fe and FeSn, at 1.7 and 2.6 times the measured."}, "notes": ["BoltzTraP2 interpolated the bands from 1380 irreducible k-points. The sums over the Fermi surface are at 300 K, without spin–orbit coupling. The plasma frequency is Drude's, unscreened. All electrons are taken to have one mean free path λ, which isn't calculated. Correlations that make electrons heavier are left out."], "values": {"plasma_frequency_eV": 7.82, "rms_fermi_velocity_1e5_m_per_s": 13.9, "resistivity_times_mean_free_path_1e-16_ohm_m2": 11.9, "lowest_plasma_frequency_eV": 5.04, "highest_plasma_frequency_eV": 8.9, "resistivity_times_mean_free_path_along_best_axis_1e-16_ohm_m2": 9.42, "resistivity_times_mean_free_path_along_worst_axis_1e-16_ohm_m2": 24.8}, "structure": {"cell": {"a": 3.163, "c": 18.144}, "sites": [["Hg", "2a", 0, 0, 0], ["Bi", "2a", 0, 0, 0.1766], ["Sb", "2a", 0, 0, 0.3424]], "relaxed_in": "r²SCAN+rVV10", "starting_structure": "a calculated one from the Alexandria database"}, "ground_state": {"method": "r²SCAN+rVV10", "program": "dft", "energy_above_hull_meV_per_atom": 101, "magnetic_order": "none"}, "notes_on_the_results": {"notes": ["The plasma frequency is 8.90 eV in the ab plane and 5.04 along c, with a root mean square of 7.82. On their own k-mesh, these sums have 0.37 states per eV and atom at the Fermi level.", "The resistivity times λ is 9.42 × 10⁻¹⁶ Ω m² in the ab plane and 24.8 along c, with a harmonic mean of 11.9."]}, "run_times": {"this_property": ["r²SCAN+rVV10 single point with band energies, 6 runs (3 atoms, 675 k-points): from 13 s (bands at 108 k-points) to 27 s (bands at 513 k-points) on 4 vCPUs, summing to 1.9 min.", "r²SCAN+rVV10 single point with band energies (3 atoms, 675 k-points, bands at 1,380 k-points): 17 s on 16 vCPUs (AMD EPYC).", "BoltzTraP2, band interpolation and Boltzmann transport, 4 runs (3 atoms, 4 bands): from 7 s (108 irreducible k-points) to 21 s (1,380 irreducible k-points) on 4 vCPUs (AMD EPYC), summing to 45 s.", "Together these used 15 vCPU-minutes."]}}